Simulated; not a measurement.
{"formula": "TlAmSe2", "space_group": "R-3m", "property": "magnetic ground state among collinear orders", "method": {"name": "r²SCAN+rVV10", "program": "dft", "known_error": "On compounds of Ce, Yb and the actinides in our tests, it told rightly whether a magnet has a net moment or is an antiferromagnet in 29 of 41, and gave moments to 30 of 43 that have no magnetic order."}, "notes": ["The moments are spins alone, and a site's is that within a sphere whose radius is about 0.4 of its atom's shortest bond.", "The values with spin–orbit coupling rest on a further run, with no atom moved and the spins started along c. All the others leave it out.", "Nearly all the compounds of Am from which the hull is built are copies of like elements' compounds, so a missing competing phase is likelier than usual.", "A partly filled 5f shell has several states in r²SCAN, and a calculation can end in one that is up to 0.1 eV per atom above the lowest, with another gap and another ranking of the magnetic orders. In our tests against measurement, r²SCAN bound trivalent americium too weakly, by about 0.8 eV for each Am atom, and tetravalent by 0.4. So it can make americium divalent where it really isn't.", "The moments on americium are the spins alone, without the orbital moment. In trivalent americium, the usual kind, the orbital moment cancels the spin, so americium may really have no moment.", "r²SCAN puts the filled 5f levels of americium too high and the empty ones too low, which can close a gap.", "r²SCAN+rVV10 can give a metal moments that are too large, or that the real one lacks, and can choose the wrong order."], "caution": "Some of these results are doubtful; see the notes after them.", "values": {"magnetic_order": "antiferromagnetic", "kind_of_order_is_decided_in_this_method": true, "net_moment_μB_per_formula_unit": 0.0, "site_moments_μB": {"Am": [6.03, -6.03], "Se": [0.14, -0.14]}, "with_spin_orbit": {"sizes_of_spin_moments_μB": {"Am": 5.81}}, "without_it_on_the_same_k_points": {"sizes_of_spin_moments_μB": {"Am": 6.04}}, "list_of_orders": [{"order": "the ground state's order (spins opposed in none of the Am–Am pairs at 4.27 Å, none at 7.39 Å and all at 7.90 Å)", "energy_meV_per_magnetic_atom": -6.1}, {"order": "spins opposed in none of the Am–Am pairs at 4.27 Å, none at 7.39 Å and half at 7.90 Å", "energy_meV_per_magnetic_atom": -2.7}, {"order": "parallel spins", "energy_meV_per_magnetic_atom": 0}, {"order": "spins opposed in 1/3 of the Am–Am pairs at 4.27 Å, 2/3 at 7.39 Å and 5/6 at 7.90 Å", "energy_meV_per_magnetic_atom": 49}]}, "structure": {"cell": {"a": 4.266, "c": 22.515}, "sites": [["Tl", "3a", 0, 0, 0], ["Am", "3b", 0, 0, 0.5], ["Se", "6c", 0, 0, 0.2361]], "relaxed_in": "r²SCAN+rVV10", "starting_structure": "a guess, made by putting other elements into another crystal's structure, with its cell estimated from like compounds, by learned potentials and a fit to DFT's volumes"}, "ground_state": {"method": "r²SCAN+rVV10", "program": "dft", "energy_above_hull_meV_per_atom": 0}, "notes_on_the_results": {"notes": ["By their coarse meshes of k-points, the list's energies can be several meV off.", "Spins are parallel out to 7.39 Å, and opposed in all of the Am–Am pairs at 7.90 Å and in none at 8.53 Å. The spins form alternating (001) layers, 7.5 Å apart.", "This is the lowest state found from 11 collinear starts. The list's distances and energies, per Am, are from rougher runs with fewer k-points, on the structure relaxed from parallel spins. With the two compared states relaxed and with the full k-points, this state lies 5.9 meV per Am below parallel spins. The list leaves out further states, from +71 up."]}}